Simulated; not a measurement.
{"formula": "Ca2YbBN3", "space_group": "P4/mmm", "property": "band gap", "method": {"name": "HSE06, without phonons or spin–orbit coupling", "program": "dft", "known_error": "In our tests HSE06 left no gap in two magnets that are measured to have one of about 1 eV or more."}, "notes": ["The calculation keeps the crystal's symmetry, so it could miss a gap that needs orbitals or charges to order, or atoms to pair.", "The remaining notes are on the crystal's structure and ground state.", "r²SCAN binds trivalent Yb too weakly, by about 0.6 eV for each Yb atom beyond its usual error, and divalent YbCl₂ by 0.4, in our tests against measurement."], "caution": "Some of these results are doubtful; see the notes after them.", "values": {"band_gap_eV": 0.0}, "structure": {"cell": {"a": 3.516, "c": 7.966}, "sites": [["Ca", "2g", 0, 0, 0.2858], ["Yb", "1c", 0.5, 0.5, 0], ["B", "1d", 0.5, 0.5, 0.5], ["N", "1a", 0, 0, 0], ["N", "2h", 0.5, 0.5, 0.3295]], "relaxed_in": "r²SCAN", "starting_structure": "a calculated one from the Open Quantum Materials Database"}, "ground_state": {"method": "r²SCAN", "program": "dft", "energy_above_hull_meV_per_atom": 17, "band_gap_eV": 0.0, "band_gap_with_spin_orbit_eV": 0.0, "magnetic_order": "antiferromagnetic"}, "notes_on_the_results": {"notes": ["The moments change markedly in HSE06: one on Yb is 0.03 μB, against 0.24 μB in r²SCAN.", "The remaining notes are on the crystal's structure and ground state.", "Only some starts reach its moments, and DFT often gives such a metal moments that the real one lacks, so this one's may not be real.", "r²SCAN puts ytterbium's filled 4f states too high, which often closes a gap. In that functional the crystal's electrons nearly fill whole bands, so the real one may well be a semiconductor.", "Spin–orbit coupling takes the ground state's density of states at the Fermi level from 0.56 to 0.79 per eV per atom. So large a change may come from a sharp peak, and is then unreliable.", "Spin–orbit coupling takes the ground state's largest spin moment from 0.24 to 0.15 μB.", "Its moment on Yb probably comes from its 4f states lying too high, since divalent Yb has none."]}, "run_times": {"this_property": ["HSE06 single point with band energies (28 atoms, 50 k-points, bands at 11 k-points, spin-polarised): 25 min on 32 vCPUs (Intel Xeon)."]}}